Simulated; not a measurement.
{"formula": "TlBa2(OH)7", "space_group": "C2/c", "property": "Seebeck coefficient against doping and temperature", "of": {"carriers": "electrons"}, "method": {"name": "Boltzmann equation at a constant relaxation time, on r²SCAN's bands with spin–orbit coupling", "program": "The DFT code and BoltzTraP2 26.3.1", "known_error": "In our only tests with gaps over 1 eV in r²SCAN, on three oxides and TiCoSb, whose gaps reach 2.2 eV, it fell short of all 14 measured coefficients, typically by a third. Our checks add no k-points between the lines that a note describes, so a value can occasionally be off by several times what they show, above all where many bands cross near an edge, as in a supercell."}, "notes": ["Each mass is that of one parabolic band with as many electrons and the same conductivity or Seebeck coefficient.", "The values without an axis are for grains of all orientations side by side. In so low a symmetry the axes are the conductivity's principal ones, which are found anew at each doping and temperature.", "While one sign of carrier conducts, the coefficient depends on how the relaxation time changes with energy, and not on its length. The second set of values has scattering in proportion to the density of states, which in doped crystals missed measurements by more, nearly always falling short, and sometimes had the wrong sign.", "The highest power factor is sought among the dopings of 10¹⁷ to 10²¹ per cm³ that give the coefficient the carriers' own sign, and leave the Fermi level within 0.5 eV of the gap.", "Doping only moves the Fermi level in the static crystal's bands, which is crude at 10²¹ per cm³. Phonon drag and polarons are left out, and whether the crystal can be so doped or so heated isn't calculated.", "The remaining notes are on the crystal's structure and ground state.", "The gap in r²SCAN is typically 20 to 30% too narrow, by our tests."], "caution": "Some of these results are doubtful; see the notes after them.", "values": {"net_doping_per_cm3": [1e+18, 1e+19, 1e+20, 1e+21], "seebeck_coefficient_microvolt_per_K": {"300 K": [-411, -220, -73, null], "600 K": [-503, -307, -132, null], "900 K": [-557, -360, -175, null]}, "seebeck_coefficient_with_scattering_by_density_of_states_microvolt_per_K": {"300 K": [-365, -177, -45, null], "600 K": [-452, -257, -89, null], "900 K": [-502, -306, -124, null]}, "seebeck_coefficient_by_axis_microvolt_per_K": {"best conducting": {"300 K": [-412, -221, -74, null], "600 K": [-504, -308, -133, null], "900 K": [-558, -361, -176, null]}, "second": {"300 K": [-412, -220, -74, null], "600 K": [-504, -308, -133, null], "900 K": [-559, -362, -177, null]}, "third": {"300 K": [-411, -220, -72, null], "600 K": [-501, -306, -130, null], "900 K": [-554, -357, -172, null]}}, "conductivity_over_relaxation_time_1e18_per_ohm_m_s": {"300 K": [0.052, 0.51, 4.8, null], "600 K": [0.049, 0.49, 4.6, null], "900 K": [0.046, 0.46, 4.4, null]}, "conductivity_over_relaxation_time_by_axis_1e18_per_ohm_m_s": {"best conducting": {"300 K": [0.056, 0.56, 5.2, null], "600 K": [0.054, 0.53, 5.1, null], "900 K": [0.051, 0.51, 4.8, null]}, "second": {"300 K": [0.054, 0.53, 5.0, null], "600 K": [0.051, 0.51, 4.8, null], "900 K": [0.048, 0.48, 4.6, null]}, "third": {"300 K": [0.045, 0.45, 4.1, null], "600 K": [0.042, 0.42, 4.0, null], "900 K": [0.04, 0.39, 3.7, null]}}, "fermi_level_above_the_conduction_band_bottom_eV": {"300 K": [-0.06, 0.01, 0.14, null], "600 K": [-0.17, -0.05, 0.12, null], "900 K": [-0.31, -0.13, 0.09, null]}, "conductivity_mass_in_electron_masses": {"300 K": [0.54, 0.55, 0.59, null], "600 K": [0.57, 0.58, 0.61, null], "900 K": [0.61, 0.61, 0.64, null]}, "seebeck_mass_in_electron_masses": {"300 K": [0.53, 0.53, 0.54, null], "600 K": [0.54, 0.54, 0.55, null], "900 K": [0.55, 0.55, 0.55, null]}, "highest_power_factor_over_relaxation_time_1e10_W_per_m_K2_s": {"300 K": 3.0, "600 K": 8.0, "900 K": 14}, "doping_at_that_power_factor_per_cm3": {"300 K": 3e+19, "600 K": 9e+19, "900 K": 2e+20}, "seebeck_coefficient_at_that_power_factor_microvolt_per_K": {"300 K": -136, "600 K": -137, "900 K": -143}, "gap_of_these_bands_eV": 3.08}, "structure": {"cell": {"a": 11.915, "b": 6.512, "c": 10.591, "beta": 98.65}, "sites": [["Tl", "4c", 0.25, 0.25, 0], ["Ba", "8f", 0.1197, 0.1885, 0.6327], ["O", "4e", 0, 0.5099, 0.25], ["O", "8f", 0.0972, 0.051, 0.8986], ["O", "8f", 0.1678, 0.4539, 0.4575], ["O", "8f", 0.1894, 0.2081, 0.196], ["H", "4e", 0, 0.362, 0.25], ["H", "8f", 0.1073, 0.4834, 0.3855], ["H", "8f", 0.1322, 0.0603, 0.3577], ["H", "8f", 0.1385, 0.3222, 0.2023]], "relaxed_in": "r²SCAN", "starting_structure": "a calculated one from the Materials Project"}, "ground_state": {"method": "r²SCAN", "program": "dft", "energy_above_hull_meV_per_atom": 0, "magnetic_order": "none"}, "notes_on_the_results": {"notes": ["The bands have a gap of 3.08 eV, against a gap of 3.09 eV without spin–orbit coupling.", "Within 0.3 eV of their bottom, the conduction bands have minima at Γ (one valley).", "The sums count the calculated bands' states within 1.2 eV of the band edges, with BoltzTraP2's limit on the Fermi function's argument (fd._FD_XMAX) set to 60. For the second set, our script finds the mean squared velocity at each energy in bins of 0.005 meV, on up to eight randomly shifted k-meshes.", "BoltzTraP2 interpolated the bands from 318 k-points that symmetry leaves distinct, and misses further points near the edges by about 1 meV. The crystal's lattice planes lie up to 10.5 Å apart, so each k-point near a band edge was put on a line of 12 across the zone, at right angles to those planes. As a check, the sums were repeated with lines of half as many, and with a Fourier series that is smoother from one line to the next, each time with other random shifts. That changes the given tables of Seebeck coefficients and conductivities by 4% or less, with a coefficient's size taken as at least 86 μV/K and at most 500.", "A null Seebeck coefficient at one doping is where the Fermi level would lie over 0.5 eV beyond the gap, which wasn't calculated."]}, "run_times": {"this_property": ["r²SCAN+SOC single point with band energies, 3 runs (34 atoms, 24 k-points): from 32 s (bands at 14 k-points) to 77 s (bands at 34 k-points) on 16 vCPUs (Intel Xeon), summing to 3.1 min.", "r²SCAN+SOC single point with band energies (34 atoms, 24 k-points, bands at 229 k-points): 4.7 min on 16 vCPUs (Intel Xeon).", "BoltzTraP2, band interpolation and Boltzmann transport, 3 runs (34 atoms, 20 bands): from 23 s (318 irreducible k-points) to 31 s (201 irreducible k-points) on 4 vCPUs (AMD EPYC), summing to 84 s.", "BoltzTraP2, band interpolation and search for valleys (34 atoms, 20 bands, 95 irreducible k-points): 3 s on 4 vCPUs (AMD EPYC).", "Together these used 2.2 vCPU-hours."]}}